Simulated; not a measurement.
{"formula": "LaCuAu", "space_group": "P-6m2", "property": "electric field gradients and quadrupole couplings", "method": {"name": "r²SCAN", "program": "dft", "known_error": "These runs use's own PAW data, which differ from the ground state's."}, "notes": ["The gradients are for atoms at rest. Vzz is the tensor's principal value of largest size. A coupling is the size of eQVzz/h, for the isotope's tabulated quadrupole moment Q (Stone, IAEA, INDC(NDS)-0833, 2021).", "Spin–orbit coupling is left out, which can move the gradients at and beside Au. In our tests it moved some heavy elements' by next to nothing, and Bi's in Bi₂Se₃ by over half."], "caution": "Some of these results are doubtful; see the notes after them.", "structure": {"cell": {"a": 4.496, "c": 3.87}, "sites": [["La", "1a", 0, 0, 0], ["Cu", "1d", "1/3", "2/3", 0.5], ["Au", "1f", "2/3", "1/3", 0.5]], "relaxed_in": "r²SCAN", "starting_structure": "a calculated one from the Open Quantum Materials Database"}, "values": {"sites": {"La": {"Vzz_1e21_V_per_m2": -0.94, "asymmetry": 0.0, "isotope": "139La", "quadrupole_coupling_size_MHz": 4.69, "highest_NQR_line_MHz": 1.01}, "Cu": {"Vzz_1e21_V_per_m2": 6.91, "asymmetry": 0.0, "isotope": "63Cu", "quadrupole_coupling_size_MHz": 36.8, "highest_NQR_line_MHz": 18.4}, "Au": {"Vzz_1e21_V_per_m2": 31.8, "asymmetry": 0.0, "Vzz_axis": "along c", "isotope": "197Au", "quadrupole_coupling_size_MHz": 421, "highest_NQR_line_MHz": 211}}}, "ground_state": {"method": "r²SCAN", "program": "dft", "energy_above_hull_meV_per_atom": 5, "magnetic_order": "none"}, "notes_on_the_results": {"notes": ["By Löwdin's projections in the DFT code, Au's d orbitals hold 9.63 electrons, and dxy + dx²−y² − (dxz + dyz)/2 − dz² is −0.01, with z along the axis of Vzz. These counts move charge from anions to cations, so they compare only between sites with like neighbours, and to about 0.03 electron. A positive imbalance makes Vzz more positive, but uneven p orbitals, which aren't counted, often outweigh it.", "The gradient at Au is less sure than the known error says. Those of linear gold(I) were 11 to 38% too small, and those of square-planar gold(III) up to 1.9 mm/s off, most of all where the measured one is near zero.", "At La and Cu, a coarser mesh of k-points may change the gradient by up to a quarter, or by 0.04 × 10²¹ V/m² where it is small.", "The remaining notes are on the crystal's structure and ground state.", "The crystal's relaxation began in space group Imm2 with 6 atoms in the primitive cell, and ended within 0.03 Å of the higher symmetry of space group P-6m2."]}, "run_times": {"this_property": ["r²SCAN single point with electric field gradients (3 atoms, 18,125 k-points): 82 s on 4 vCPUs (Intel Xeon).", "r²SCAN single point with electric field gradients on a coarser k-mesh as a check (3 atoms, 6,804 k-points): 29 s on 4 vCPUs (Intel Xeon).", "r²SCAN single point (3 atoms, 3,825 k-points): 27 s on 4 vCPUs (AMD EPYC).", "Together these used 9.2 vCPU-minutes."]}}